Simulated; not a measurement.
{"formula": "EuIn", "space_group": "P4/mmm", "property": "plasma frequency and Fermi velocity", "method": {"name": "r²SCAN", "program": "The DFT code and BoltzTraP2 26.3.1", "known_error": "In our tests on 28 metals, its plasma frequencies missed the measured ones by 13% in the median and were mostly too high, most of all in the magnets Fe and FeSn, at 1.7 and 2.6 times the measured."}, "notes": ["BoltzTraP2 interpolated the bands from 1035 irreducible k-points. The sums over the Fermi surface are at 300 K, without spin–orbit coupling. The plasma frequency is Drude's, unscreened. All electrons are taken to have one mean free path λ, which isn't calculated. Correlations that make electrons heavier are left out.", "These are the figures of the magnetic order that is given, and can change much with that order.", "The remaining notes are on the crystal's structure and ground state.", "r²SCAN puts Eu's filled 4f levels too high, which narrows the gap of a compound of divalent Eu or closes it, and its volume can be 5% too small.", "r²SCAN can choose the wrong magnetic order in a metal."], "values": {"plasma_frequency_eV": 4.23, "rms_fermi_velocity_1e5_m_per_s": 4.9, "resistivity_times_mean_free_path_1e-16_ohm_m2": 14.4, "lowest_plasma_frequency_eV": 4.15, "highest_plasma_frequency_eV": 4.38, "resistivity_times_mean_free_path_along_best_axis_1e-16_ohm_m2": 13.9, "resistivity_times_mean_free_path_along_worst_axis_1e-16_ohm_m2": 14.7}, "structure": {"cell": {"a": 3.967, "c": 3.884}, "sites": [["Eu", "1a", 0, 0, 0], ["In", "1d", 0.5, 0.5, 0.5]], "relaxed_in": "r²SCAN", "starting_structure": "a calculated one from the Materials Project"}, "ground_state": {"method": "r²SCAN", "program": "dft", "energy_above_hull_meV_per_atom": 15, "magnetic_order": "antiferromagnetic"}, "notes_on_the_results": {"notes": ["The plasma frequency is 4.15 eV in the ab plane and 4.38 along c, with a root mean square of 4.23. On their own k-mesh, these sums have 0.87 states per eV and atom at the Fermi level.", "The resistivity times λ is 14.7 × 10⁻¹⁶ Ω m² in the ab plane and 13.9 along c, with a harmonic mean of 14.4.", "The remaining notes are on the crystal's structure and ground state.", "The crystal's structure is within 0.1 Å of space group Pm-3m.", "The crystal lies 15 meV per atom above another structure of this formula, one built by analogy with a form of CaIn, in space group I4/mmm.", "The starting and relaxed structures are both distorted forms of one more symmetric crystal, but about different axes of it. The given structure, and any values by direction, are those of one domain of that distortion. A mixture of domains, or warmth, could average the distortion out."]}, "run_times": {"this_property": ["r²SCAN single point with band energies, 7 runs (4 atoms, 1,728 k-points, spin-polarised): from 11 s (bands at 320 k-points) to 23 s (bands at 1,035 k-points) on 16 vCPUs (AMD EPYC), summing to 1.9 min.", "BoltzTraP2, band interpolation and Boltzmann transport, 4 runs (4 atoms, 20 bands): from 12 s (70 irreducible k-points) to 25 s (1,035 irreducible k-points) on 4 vCPUs (AMD EPYC), summing to 80 s.", "Together these used 35 vCPU-minutes."]}}